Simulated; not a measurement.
{"formula": "LiCoCrO4", "space_group": "C2/c", "property": "relaxed structure and formation energy", "method": {"name": "r²SCAN+U (U = 2.3 eV on Co and 1 eV on Cr)", "program": "dft", "known_error": "On oxides and halides with a U in our tests, it missed measured formation enthalpies by 0.03 eV per atom and volumes by 1% on average. Its competing phases and elements may have used any of our builds. Put on one zero, their energies agreed within 0.13 meV per atom in nine of ten, but about one magnetic run in fifty ended in another state."}, "notes": ["The hull is built from a list of measured and predicted phases of these elements, in the same method. Most of those were relaxed by a learned potential and then loosely by DFT, which in a few left the potential's cell as it was.", "The energies of the metals with a U, and of O₂, F₂ and Cl₂, each have a shift that is fitted to measured formation enthalpies.", "A label such as O1 counts that element's sites, in the structure's order.", "The formation energy is relative to bcc Li, Co's fitted energy, Cr's fitted energy and O₂'s fitted energy.", "Its gap is called direct or indirect in the zone of the magnetic cell, which is twice as large as the crystal's primitive cell and folds its bands.", "In our tests on oxides, the gap in r²SCAN with a U missed measured ones by 0.5 eV on average, and was about as often too wide as too narrow.", "r²SCAN+U can choose the wrong magnetic order, or give one to a crystal that really has none."], "caution": "Some of these results are doubtful; see the notes after them.", "values": {"formation_energy_eV_per_atom": -1.804, "energy_above_hull_meV_per_atom": 95, "band_gap_eV": 0.9, "gap_is_direct": false, "least_direct_gap_eV": 0.91, "density_g_per_cm3": 4.49, "volume_Å3_per_atom": 9.6, "magnetic_order": "antiferromagnetic", "kind_of_order_is_decided_in_this_method": false, "net_moment_μB_per_formula_unit": 0.0, "dimensions_of_bonding": 3, "is_polar": false, "nearest_neighbours_Å": {"Co–O": 1.87, "Li–O": 1.9, "Cr–O": 1.96}, "neighbours": {"Li": "4 O (2 at 1.90 and 2 at 2.00 Å) [LiO₄ tetrahedron]", "Co": "6 O (2 at 1.87, 2 at 1.88 and 2 at 1.93 Å) [CoO₆ octahedron, angles 83 to 97°]", "Cr": "6 O (2 at 1.96 and 4 at 1.97 Å) [CrO₆ octahedron, angles 81 to 99°]", "O1": "1 Co at 1.87 Å, 1 Li at 1.90 Å and 2 Cr at 1.96 and 1.97 Å", "O2": "2 Co at 1.88 and 1.93 Å, 1 Cr at 1.97 Å and 1 Li at 2.00 Å"}, "shortest_distances_of_other_pairs_Å": {"Co–Cr": 2.86, "Co–Co": 2.86, "Cr–Cr": 2.91, "Li–Co": 3.29, "Li–Cr": 3.32, "Li–Li": 3.47}, "lowest_mixture_of_other_formulas": [{"formula": "Li2CrO4", "space_group": "R-3", "share_of_atoms": 0.5, "formation_energy_eV_per_atom": -2.08, "structure_is_from": "the Materials Project"}, {"formula": "Co3O4", "space_group": "Fd-3m", "share_of_atoms": 0.25, "formation_energy_eV_per_atom": -1.309, "structure_is_from": "the Materials Project"}, {"formula": "CoCr2O4", "space_group": "Fd-3m", "share_of_atoms": 0.25, "formation_energy_eV_per_atom": -2.13, "structure_is_from": "the Materials Project"}], "energy_above_that_mixture_meV_per_atom": 95}, "structure": {"cell": {"a": 8.092, "b": 8.082, "c": 5.719, "beta": 134.03}, "sites": [["Li", "4e", 0, 0.3668, 0.25], ["Co", "4a", 0, 0, 0], ["Cr", "4c", 0.25, 0.25, 0], ["O", "8f", 0.0041, 0.2305, 0.5244], ["O", "8f", 0.2166, 0.0068, 0.9691]], "relaxed_in": "r²SCAN+U (U = 2.3 eV on Co and 1 eV on Cr)", "before_relaxation": {"source": "a calculated one from the Materials Project", "space_group": "P-1", "cell": {"a": 5.812, "b": 5.816, "c": 5.861, "alpha": 60.77, "beta": 60.47, "gamma": 89.9}, "sites": [["Li", "2i", 0.3636, 0.6314, 0.2545], ["Co", "1a", 0, 0, 0], ["Co", "1b", 0, 0, 0.5], ["Cr", "1c", 0, 0.5, 0], ["Cr", "1f", 0.5, 0, 0.5], ["O", "2i", 0.2164, 0.2063, 0.5421], ["O", "2i", 0.2202, 0.7683, 0.5267], ["O", "2i", 0.2211, 0.2353, 0.0022], ["O", "2i", 0.2368, 0.7762, 0.9719]]}}, "notes_on_the_results": {"notes": ["DFT reaches this structure both by itself and after a learned potential has taken the relaxation's first steps. No distortion of lower symmetry was looked for, except any that an order of spins or orbitals brings, so the crystal may be unstable against one.", "A like structure relaxes to a lower minimum, which may have another magnetic order, so the kind of order isn't decided.", "The crystal's structure is within 0.1 Å of space group Imma.", "The crystal's relaxation began in space group P-1 with 14 atoms in the primitive cell, and ended within 0.03 Å of the higher symmetry of space group C2/c.", "Through its 4 O, Li shares corners with 6 Co and 6 Cr. Through its 6 O, Co shares edges with 2 Co and 4 Cr, and corners with 6 Li. Through its 6 O, Cr shares edges with 4 Co and 2 Cr, and corners with 6 Li.", "Another structure of this formula, one from the Materials Project in space group C2/c, which starts out like the crystal and relaxes to a lower minimum that is 2% smaller in volume, lies 19 meV per atom below the crystal. That structure has a formation energy of −1.823 eV per atom and 9.4 Å³ per atom, and is listed with 14 atoms in its primitive cell. On its own mesh of k-points, that structure's gap is 0.5 eV in r²SCAN+U (a full calculation may find another magnetic order, and a gap that differs by about 1 eV).", "In its magnetic order, a distortion shifts atoms by up to 0.01 Å, which is averaged out in the structure that is given.", "Occupations of the d shells' natural orbitals, out of 1 for each spin, with U = 2.3 eV on Co and 1 eV on Cr: Co, majority 1.00 × 2, 0.99, 0.58, 0.57 and minority 1.00, 0.99, 0.49, 0.31, 0.17; Cr, majority 0.98, 0.96, 0.95, 0.33, 0.32 and minority 0.26, 0.25, 0.10, 0.09, 0.08.", "The electrons with a U may settle in several states, and this is the lowest that a search found in this cell."]}, "run_times": {"relaxation_and_ground_state": ["The learned potential PET-OMat, first guess at the structure, which DFT may not use (14 atoms): 10 s on 4 vCPUs (AMD EPYC).", "r²SCAN+U single point, 24 runs (14 atoms): from 14 s (96 k-points, light settings) to 66 s (128 k-points, spin-polarised, light settings) on 4 vCPUs (Intel Xeon), summing to 17 min.", "r²SCAN+U single point, 23 runs (spin-polarised): from 8 s (14 atoms, 96 k-points, light settings) to 67 s (28 atoms, 64 k-points, light settings) on 16 vCPUs, summing to 9.7 min.", "r²SCAN+U search for the lowest filling of the orbitals, 4 runs (spin-polarised, light settings): from 1.8 min (28 atoms, 8 k-points) to 7.6 min (14 atoms, 3×3×3 k-mesh) on 4 vCPUs (Intel Xeon), summing to 17 min.", "r²SCAN+U relaxation, 13 runs: from 24 s (14 atoms, 5×5×5 k-mesh, spin-polarised, 7 steps) to 2.0 min (14 atoms, 7×7×7 k-mesh, spin-polarised, 7 steps) on 16 vCPUs (Intel Xeon), summing to 11 min.", "r²SCAN+U single point with band energies, 3 runs (28 atoms, 150 k-points, spin-polarised): from 86 s (bands at 15 k-points) to 3.4 min (bands at 259 k-points) on 16 vCPUs (Intel Xeon), summing to 7.0 min.", "Together these used 9.7 vCPU-hours."]}}